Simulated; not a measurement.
{"formula": "FeRhPdZn", "space_group": "F-43m", "property": "magnetic ground state among collinear orders", "method": {"name": "r²SCAN", "program": "dft", "known_error": "On metals of V to Ni other than oxides and halides in our tests, it told rightly whether a magnet has a net moment or is an antiferromagnet in 82 of 96, made strong magnets' net moments 14% too large on average, and gave moments to 13 of 22 that have no magnetic order. Its competing phases and elements may have used any of our builds. Put on one zero, their energies agreed within 0.13 meV per atom in nine of ten, but about one magnetic run in fifty ended in another state."}, "notes": ["The moments are spins alone, and a site's is that within a sphere whose radius is about 0.4 of its atom's shortest bond.", "Moments that are too large can reverse the polarisation's sign, as they do in iron.", "r²SCAN puts the magnetic metals Cr, Fe and Co too low in energy beside many of their compounds, so one that has been made can seem unstable, most of all where that element is among its competing phases.", "In our tests r²SCAN made most magnetic metals' net moments too large, a few by over half. A weak moment can be several times too large, and even a large one may not be real."], "caution": "Some of these results are doubtful; see the notes after them.", "values": {"magnetic_order": "ferromagnetic", "kind_of_order_is_decided_in_this_method": true, "net_moment_μB_per_formula_unit": 4.14, "magnetisation_T": 0.89, "site_moments_μB": {"Fe": 3.42, "Rh": 0.59, "Pd": 0.24}, "spin_polarisation_at_fermi_level_percent": -77, "list_of_orders": [{"order": "parallel spins", "energy_meV_per_magnetic_atom": 0}, {"order": "spins opposed in 1/3 of the Fe–Fe pairs at 4.25 Å and 1/3 at 6.01 Å", "energy_meV_per_magnetic_atom": 64}, {"order": "spins opposed in 2/3 of the Fe–Fe pairs at 4.25 Å and none at 6.01 Å", "energy_meV_per_magnetic_atom": 67}, {"order": "spins opposed in 2/3 of the Fe–Fe pairs at 4.25 Å and 1/3 at 6.01 Å", "energy_meV_per_magnetic_atom": 76}]}, "structure": {"cell": {"a": 6.011}, "sites": [["Fe", "4a", 0, 0, 0], ["Rh", "4c", 0.25, 0.25, 0.25], ["Pd", "4d", 0.75, 0.75, 0.75], ["Zn", "4b", 0.5, 0.5, 0.5]], "relaxed_in": "r²SCAN", "starting_structure": "a calculated one from the Alexandria database"}, "ground_state": {"method": "r²SCAN", "program": "dft", "energy_above_hull_meV_per_atom": 57}, "notes_on_the_results": {"notes": ["By their coarse meshes of k-points, the list's energies can be several meV off.", "The polarisation is averaged over about 0.1 eV, and is negative since it favours the minority spin.", "This is the lowest state found from seven collinear starts. The list's distances and energies, per Fe, are from rougher runs with fewer k-points, on the structure relaxed from parallel spins. With the two compared states relaxed and with the full k-points, the best other state (spins opposed in 2/3 of the pairs at 4.25 Å and none at 6.01 Å) lies 60 meV per Fe higher. The list leaves out further states, from +109 up."]}}